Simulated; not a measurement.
{"formula": "SrGa2O4", "space_group": "P2_1/c", "property": "permittivity and refractive index", "units": {}, "notes": ["The starting structure is a calculated one from the Materials Project, with 56 atoms in the primitive cell.", "A method without structure_from relaxed the crystal itself. Its time sums all of its runs on this crystal, with any search of magnetic orders. A method with structure_from starts from that ground state, whose runs its time leaves out, and so does one with relaxed_again_from, which then relaxes the crystal by its own method. Runs on elements and free atoms, which many crystals share, are mostly left out too. Machines differ, so like runs' times can differ severalfold. K-points are counted before symmetry."], "notes_on_several_methods": [{"methods": ["B3LYP", "HSE06", "HSE06+D3", "HSEsol", "PBE0", "r²SCAN0", "r²SCANh"], "note": "The force constants come from a coarser k-mesh than usual, and are corrected by the change that r²SCAN shows between the two."}, {"methods": ["B3LYP", "HSE06", "HSE06+D3", "HSEsol", "PBE0", "r²SCANh"], "note": "Those differ slightly, which adds to the error of any difference between the runs, and can by itself fail a check."}], "caution": "Some of these results are doubtful; see the notes after them.", "calculated": {"the local density approximation": [{"method": "LDA", "program": "dft", "structure_from": "LDA", "calculation": "the dielectric response", "qualified_as": {"refractive index": "of the electrons alone, at long wavelengths", "birefringence": "of the electrons alone, at long wavelengths; in size"}, "values": {"static permittivity": 10.2, "electronic permittivity": 3.45, "refractive index": 1.86, "birefringence": 0.043}, "details": {"static permittivity": "a mean over directions, with 9.79 along a, 10.8 across it in the plane of a and b, and 9.99 normal to that of the calculated P2_1/c cell", "electronic permittivity": "a mean over directions, with 3.36 along a, 3.47 across it in the plane of a and b, and 3.52 normal to that of the calculated P2_1/c cell", "refractive index": "a mean over directions, with 1.83 along a, 1.86 across it in the plane of a and b, and 1.88 normal to that of the calculated P2_1/c cell"}, "vCPU_hours": 1.5, "longest_run": "LDA DFPT Γ-point phonons, permittivity and Born charges with their ground state (56 atoms, 12 k-points, 12-point k-mesh for the density and further k-points of its own for the field's response): 5.6 min on 16 vCPUs (AMD EPYC)"}], "GGAs": [{"method": "BLYP", "program": "dft", "structure_from": "BLYP", "calculation": "the dielectric response", "qualified_as": {"refractive index": "of the electrons alone, at long wavelengths", "birefringence": "of the electrons alone, at long wavelengths; in size"}, "values": {"static permittivity": 11.4, "electronic permittivity": 3.35, "refractive index": 1.83, "birefringence": 0.0484}, "details": {"static permittivity": "a mean over directions, with 12.1 along a, 11.4 across it in the plane of a and b, and 10.6 normal to that of the calculated P2_1/c cell", "electronic permittivity": "a mean over directions, with 3.25 along a, 3.37 across it in the plane of a and b, and 3.42 normal to that of the calculated P2_1/c cell", "refractive index": "a mean over directions, with 1.8 along a, 1.84 across it in the plane of a and b, and 1.85 normal to that of the calculated P2_1/c cell"}, "vCPU_hours": 1.3, "longest_run": "BLYP DFPT Γ-point phonons, permittivity and Born charges with their ground state (56 atoms, 24 k-points, further k-points of its own for the field's response): 4.9 min on 16 vCPUs (AMD EPYC)"}, {"method": "PBE", "program": "dft", "structure_from": "PBE", "calculation": "the dielectric response", "qualified_as": {"refractive index": "of the electrons alone, at long wavelengths", "birefringence": "of the electrons alone, at long wavelengths; in size"}, "values": {"static permittivity": 11.2, "electronic permittivity": 3.41, "refractive index": 1.85, "birefringence": 0.0457}, "details": {"static permittivity": "a mean over directions, with 11.4 along a, 11.5 across it in the plane of a and b, and 10.6 normal to that of the calculated P2_1/c cell", "electronic permittivity": "a mean over directions, with 3.31 along a, 3.43 across it in the plane of a and b, and 3.48 normal to that of the calculated P2_1/c cell", "refractive index": "a mean over directions, with 1.82 along a, 1.85 across it in the plane of a and b, and 1.87 normal to that of the calculated P2_1/c cell"}, "vCPU_hours": 10, "longest_run": "PBE DFPT Γ-point phonons, permittivity and Born charges with their ground state (56 atoms, 12 k-points, 192-point k-mesh for the field's response in a reduced basis): 38 min on 16 vCPUs (AMD EPYC)"}, {"method": "PBEsol", "program": "dft", "structure_from": "PBEsol", "calculation": "the dielectric response", "qualified_as": {"refractive index": "of the electrons alone, at long wavelengths", "birefringence": "of the electrons alone, at long wavelengths; in size"}, "values": {"static permittivity": 10.7, "electronic permittivity": 3.46, "refractive index": 1.86, "birefringence": 0.0443}, "details": {"static permittivity": "a mean over directions, with 10.5 along a, 11.2 across it in the plane of a and b, and 10.3 normal to that of the calculated P2_1/c cell", "electronic permittivity": "a mean over directions, with 3.37 along a, 3.47 across it in the plane of a and b, and 3.53 normal to that of the calculated P2_1/c cell", "refractive index": "a mean over directions, with 1.83 along a, 1.86 across it in the plane of a and b, and 1.88 normal to that of the calculated P2_1/c cell"}, "vCPU_hours": 0.9, "longest_run": "PBEsol DFPT Γ-point phonons, permittivity and Born charges with their ground state (56 atoms, 12 k-points, 12-point k-mesh for the density and further k-points of its own for the field's response): 3.4 min on 16 vCPUs (AMD EPYC)"}, {"method": "revPBE", "program": "dft", "structure_from": "revPBE", "calculation": "the dielectric response", "qualified_as": {"refractive index": "of the electrons alone, at long wavelengths", "birefringence": "of the electrons alone, at long wavelengths; in size"}, "values": {"static permittivity": 11.8, "electronic permittivity": 3.36, "refractive index": 1.83, "birefringence": 0.0459}, "details": {"static permittivity": "a mean over directions, with 12.6 along a, 11.9 across it in the plane of a and b, and 11 normal to that of the calculated P2_1/c cell", "electronic permittivity": "a mean over directions, with 3.27 along a, 3.38 across it in the plane of a and b, and 3.44 normal to that of the calculated P2_1/c cell", "refractive index": "a mean over directions, with 1.81 along a, 1.84 across it in the plane of a and b, and 1.85 normal to that of the calculated P2_1/c cell"}, "vCPU_hours": 0.92, "longest_run": "revPBE DFPT Γ-point phonons, permittivity and Born charges with their ground state (56 atoms, 12 k-points, 12-point k-mesh for the density and further k-points of its own for the field's response): 3.5 min on 16 vCPUs (AMD EPYC)"}, {"method": "RPBE", "program": "dft", "structure_from": "RPBE", "calculation": "the dielectric response", "qualified_as": {"refractive index": "of the electrons alone, at long wavelengths", "birefringence": "of the electrons alone, at long wavelengths; in size"}, "values": {"static permittivity": 12.1, "electronic permittivity": 3.35, "refractive index": 1.83, "birefringence": 0.0459}, "details": {"static permittivity": "a mean over directions, with 13 along a, 12.1 across it in the plane of a and b, and 11.1 normal to that of the calculated P2_1/c cell", "electronic permittivity": "a mean over directions, with 3.26 along a, 3.37 across it in the plane of a and b, and 3.42 normal to that of the calculated P2_1/c cell", "refractive index": "a mean over directions, with 1.81 along a, 1.84 across it in the plane of a and b, and 1.85 normal to that of the calculated P2_1/c cell"}, "vCPU_hours": 1.2, "longest_run": "RPBE DFPT Γ-point phonons, permittivity and Born charges with their ground state (56 atoms, 12 k-points, 12-point k-mesh for the density and further k-points of its own for the field's response): 4.4 min on 16 vCPUs (AMD EPYC)"}], "GGAs with dispersion forces": [{"method": "PBE+D3", "program": "dft", "structure_from": "PBE+D3", "calculation": "the dielectric response", "qualified_as": {"refractive index": "of the electrons alone, at long wavelengths", "birefringence": "of the electrons alone, at long wavelengths; in size"}, "values": {"static permittivity": 10.6, "electronic permittivity": 3.42, "refractive index": 1.85, "birefringence": 0.0454}, "details": {"static permittivity": "a mean over directions, with 10.4 along a, 11.1 across it in the plane of a and b, and 10.3 normal to that of the calculated P2_1/c cell", "electronic permittivity": "a mean over directions, with 3.33 along a, 3.44 across it in the plane of a and b, and 3.5 normal to that of the calculated P2_1/c cell", "refractive index": "a mean over directions, with 1.82 along a, 1.86 across it in the plane of a and b, and 1.87 normal to that of the calculated P2_1/c cell"}, "vCPU_hours": 12, "longest_run": "PBE+D3 DFPT Γ-point phonons, permittivity and Born charges with their ground state (56 atoms, 12 k-points, 192-point k-mesh for the field's response in a reduced basis): 46 min on 16 vCPUs (AMD EPYC)"}, {"method": "revPBE+D3", "program": "dft", "structure_from": "revPBE+D3", "calculation": "the dielectric response", "qualified_as": {"refractive index": "of the electrons alone, at long wavelengths", "birefringence": "of the electrons alone, at long wavelengths; in size"}, "values": {"static permittivity": 10.6, "electronic permittivity": 3.39, "refractive index": 1.84, "birefringence": 0.0456}, "details": {"static permittivity": "a mean over directions, with 10.4 along a, 11 across it in the plane of a and b, and 10.3 normal to that of the calculated P2_1/c cell", "electronic permittivity": "a mean over directions, with 3.3 along a, 3.41 across it in the plane of a and b, and 3.47 normal to that of the calculated P2_1/c cell", "refractive index": "a mean over directions, with 1.82 along a, 1.85 across it in the plane of a and b, and 1.86 normal to that of the calculated P2_1/c cell"}, "vCPU_hours": 1.5, "longest_run": "revPBE+D3 DFPT Γ-point phonons, permittivity and Born charges with their ground state (56 atoms, 12 k-points, 12-point k-mesh for the density and further k-points of its own for the field's response): 5.7 min on 16 vCPUs (AMD EPYC)"}], "meta-GGAs": [{"method": "r²SCAN", "program": "dft", "structure_from": "r²SCAN", "calculation": "the dielectric response", "qualified_as": {"refractive index": "of the electrons alone, at long wavelengths", "birefringence": "of the electrons alone, at long wavelengths; in size"}, "values": {"static permittivity": 9.88, "electronic permittivity": 3.17, "refractive index": 1.78, "birefringence": 0.0388}, "details": {"static permittivity": "a mean over directions, with 9.82 along a, 10.2 across it in the plane of a and b, and 9.62 normal to that of the calculated P2_1/c cell", "electronic permittivity": "a mean over directions, with 3.1 along a, 3.19 across it in the plane of a and b, and 3.23 normal to that of the calculated P2_1/c cell", "refractive index": "a mean over directions, with 1.76 along a, 1.79 across it in the plane of a and b, and 1.8 normal to that of the calculated P2_1/c cell"}, "vCPU_hours": 1.9, "longest_run": "r²SCAN DFPT Γ-point phonons, permittivity and Born charges with their ground state (56 atoms, 12 k-points, 12-point k-mesh for the density and further k-points of its own for the field's response): 7.0 min on 16 vCPUs (AMD EPYC)"}, {"method": "r²SCAN", "program": "dft", "structure_from": "r²SCAN+rVV10", "calculation": "the dielectric response", "qualified_as": {"refractive index": "of the electrons alone, at long wavelengths", "birefringence": "of the electrons alone, at long wavelengths; in size"}, "values": {"electronic permittivity": 3.19, "refractive index": 1.79, "birefringence": 0.0387}, "details": {"electronic permittivity": "a mean over directions, with 3.11 along a, 3.2 across it in the plane of a and b, and 3.25 normal to that of the calculated P2_1/c cell", "refractive index": "a mean over directions, with 1.76 along a, 1.79 across it in the plane of a and b, and 1.8 normal to that of the calculated P2_1/c cell"}, "vCPU_hours": 4.1, "longest_run": "r²SCAN+rVV10 finite-difference Γ-point phonons with their ground state (56 atoms, 12 k-points): 14 min on 16 vCPUs (AMD EPYC)", "time_is_shared_with": ["r²SCAN+rVV10"]}, {"method": "r²SCAN", "program": "dft", "structure_from": "r²SCAN+D4", "calculation": "the dielectric response", "qualified_as": {"refractive index": "of the electrons alone, at long wavelengths", "birefringence": "of the electrons alone, at long wavelengths; in size"}, "values": {"electronic permittivity": 3.18, "refractive index": 1.78, "birefringence": 0.0391}, "details": {"electronic permittivity": "a mean over directions, with 3.1 along a, 3.2 across it in the plane of a and b, and 3.24 normal to that of the calculated P2_1/c cell", "refractive index": "a mean over directions, with 1.76 along a, 1.79 across it in the plane of a and b, and 1.8 normal to that of the calculated P2_1/c cell"}, "vCPU_hours": 5.6, "longest_run": "r²SCAN+D4 finite-difference Γ-point phonons with their ground state (56 atoms, 12 k-points): 19 min on 16 vCPUs (AMD EPYC)", "time_is_shared_with": ["r²SCAN+D4"]}, {"method": "r²SCAN+D3", "program": "dft", "structure_from": "r²SCAN+D3", "calculation": "the dielectric response", "qualified_as": {"refractive index": "of the electrons alone, at long wavelengths", "birefringence": "of the electrons alone, at long wavelengths; in size"}, "values": {"static permittivity": 9.69, "electronic permittivity": 3.18, "refractive index": 1.78, "birefringence": 0.0389}, "details": {"static permittivity": "a mean over directions, with 9.5 along a, 10.1 across it in the plane of a and b, and 9.5 normal to that of the calculated P2_1/c cell", "electronic permittivity": "a mean over directions, with 3.11 along a, 3.2 across it in the plane of a and b, and 3.24 normal to that of the calculated P2_1/c cell", "refractive index": "a mean over directions, with 1.76 along a, 1.79 across it in the plane of a and b, and 1.8 normal to that of the calculated P2_1/c cell"}, "vCPU_hours": 1.7, "longest_run": "r²SCAN+D3 DFPT Γ-point phonons, permittivity and Born charges with their ground state (56 atoms, 12 k-points, 12-point k-mesh for the density and further k-points of its own for the field's response): 6.4 min on 16 vCPUs (AMD EPYC)"}, {"method": "r²SCAN+D4", "program": "dft", "structure_from": "r²SCAN+D4", "calculation": "the dielectric response", "values": {"static permittivity": 9.72}, "details": {"static permittivity": "a mean over directions, with 9.56 along a, 10.1 across it in the plane of a and b, and 9.51 normal to that of the calculated P2_1/c cell"}, "vCPU_hours": 5.6, "longest_run": "r²SCAN+D4 finite-difference Γ-point phonons with their ground state (56 atoms, 12 k-points): 19 min on 16 vCPUs (AMD EPYC)", "time_is_shared_with": ["r²SCAN"]}, {"method": "r²SCAN+rVV10", "program": "dft", "structure_from": "r²SCAN+rVV10", "calculation": "the dielectric response", "values": {"static permittivity": 9.64}, "details": {"static permittivity": "a mean over directions, with 9.4 along a, 10 across it in the plane of a and b, and 9.49 normal to that of the calculated P2_1/c cell"}, "vCPU_hours": 4.1, "longest_run": "r²SCAN+rVV10 finite-difference Γ-point phonons with their ground state (56 atoms, 12 k-points): 14 min on 16 vCPUs (AMD EPYC)", "time_is_shared_with": ["r²SCAN"]}], "hybrid functionals": [{"method": "B3LYP", "program": "dft", "structure_from": "B3LYP", "calculation": "the dielectric response", "qualified_as": {"refractive index": "of the electrons alone, at long wavelengths", "birefringence": "of the electrons alone, at long wavelengths; in size"}, "caution": "Some of these results are doubtful; see the notes after them.", "values": {"static permittivity": 10.3, "electronic permittivity": 3.02, "refractive index": 1.74, "birefringence": 0.041}, "details": {"static permittivity": "a mean over directions, with 11 along a, 10.4 across it in the plane of a and b, and 9.68 normal to that of the calculated P2_1/c cell", "electronic permittivity": "a mean over directions, with 2.94 along a, 3.04 across it in the plane of a and b, and 3.08 normal to that of the calculated P2_1/c cell", "refractive index": "a mean over directions, with 1.71 along a, 1.74 across it in the plane of a and b, and 1.75 normal to that of the calculated P2_1/c cell"}, "vCPU_hours": 126, "longest_run": "B3LYP DFPT Γ-point phonons with their ground state (56 atoms, 4 k-points): 3.6 h on 32 vCPUs (Intel Xeon)"}, {"method": "HSE06", "program": "dft", "structure_from": "HSE06", "calculation": "the dielectric response", "qualified_as": {"refractive index": "of the electrons alone, at long wavelengths", "birefringence": "of the electrons alone, at long wavelengths; in size"}, "caution": "Some of these results are doubtful; see the notes after them.", "values": {"static permittivity": 10.1, "electronic permittivity": 3.02, "refractive index": 1.74, "birefringence": 0.0386}, "details": {"static permittivity": "a mean over directions, with 10.4 along a, 10.4 across it in the plane of a and b, and 9.62 normal to that of the calculated P2_1/c cell", "electronic permittivity": "a mean over directions, with 2.95 along a, 3.04 across it in the plane of a and b, and 3.08 normal to that of the calculated P2_1/c cell", "refractive index": "a mean over directions, with 1.72 along a, 1.74 across it in the plane of a and b, and 1.75 normal to that of the calculated P2_1/c cell"}, "vCPU_hours": 32, "longest_run": "HSE06 DFPT Γ-point phonons with their ground state (56 atoms, 6 k-points): 31 min on 32 vCPUs (AMD EPYC)"}, {"method": "HSE06+D3", "program": "dft", "structure_from": "HSE06+D3", "calculation": "the dielectric response", "qualified_as": {"refractive index": "of the electrons alone, at long wavelengths", "birefringence": "of the electrons alone, at long wavelengths; in size"}, "caution": "Some of these results are doubtful; see the notes after them.", "values": {"static permittivity": 9.53, "electronic permittivity": 3.05, "refractive index": 1.75, "birefringence": 0.0382}, "details": {"static permittivity": "a mean over directions, with 9.32 along a, 9.97 across it in the plane of a and b, and 9.31 normal to that of the calculated P2_1/c cell", "electronic permittivity": "a mean over directions, with 2.98 along a, 3.06 across it in the plane of a and b, and 3.11 normal to that of the calculated P2_1/c cell", "refractive index": "a mean over directions, with 1.73 along a, 1.75 across it in the plane of a and b, and 1.76 normal to that of the calculated P2_1/c cell"}, "vCPU_hours": 33, "longest_run": "HSE06+D3 DFPT Γ-point phonons with their ground state (56 atoms, 6 k-points): 36 min on 32 vCPUs (AMD EPYC)"}, {"method": "HSEsol", "program": "dft", "structure_from": "HSEsol", "calculation": "the dielectric response", "qualified_as": {"refractive index": "of the electrons alone, at long wavelengths", "birefringence": "of the electrons alone, at long wavelengths; in size"}, "caution": "Some of these results are doubtful; see the notes after them.", "values": {"static permittivity": 9.78, "electronic permittivity": 3.06, "refractive index": 1.75, "birefringence": 0.0376}, "details": {"static permittivity": "a mean over directions, with 9.78 along a, 10.1 across it in the plane of a and b, and 9.43 normal to that of the calculated P2_1/c cell", "electronic permittivity": "a mean over directions, with 2.99 along a, 3.07 across it in the plane of a and b, and 3.12 normal to that of the calculated P2_1/c cell", "refractive index": "a mean over directions, with 1.73 along a, 1.75 across it in the plane of a and b, and 1.77 normal to that of the calculated P2_1/c cell"}, "vCPU_hours": 167, "longest_run": "HSEsol DFPT Γ-point phonons with their ground state (56 atoms, 6 k-points): 4.4 h on 32 vCPUs (Intel Xeon)"}, {"method": "PBE0", "program": "dft", "structure_from": "PBE0", "calculation": "the dielectric response", "qualified_as": {"refractive index": "of the electrons alone, at long wavelengths", "birefringence": "of the electrons alone, at long wavelengths; in size"}, "caution": "Some of these results are doubtful; see the notes after them.", "values": {"static permittivity": 10.1, "electronic permittivity": 3.02, "refractive index": 1.74, "birefringence": 0.0388}, "details": {"static permittivity": "a mean over directions, with 10.3 along a, 10.3 across it in the plane of a and b, and 9.57 normal to that of the calculated P2_1/c cell", "electronic permittivity": "a mean over directions, with 2.94 along a, 3.03 across it in the plane of a and b, and 3.07 normal to that of the calculated P2_1/c cell", "refractive index": "a mean over directions, with 1.72 along a, 1.74 across it in the plane of a and b, and 1.75 normal to that of the calculated P2_1/c cell"}, "vCPU_hours": 134, "longest_run": "PBE0 DFPT Γ-point phonons with their ground state (56 atoms, 6 k-points): 3.9 h on 32 vCPUs (Intel Xeon)"}, {"method": "r²SCAN0", "program": "dft", "structure_from": "r²SCAN0", "calculation": "the dielectric response", "qualified_as": {"refractive index": "of the electrons alone, at long wavelengths", "birefringence": "of the electrons alone, at long wavelengths; in size"}, "values": {"static permittivity": 9.34, "electronic permittivity": 2.91, "refractive index": 1.71, "birefringence": 0.0355}, "details": {"static permittivity": "a mean over directions, with 9.35 along a, 9.63 across it in the plane of a and b, and 9.04 normal to that of the calculated P2_1/c cell", "electronic permittivity": "a mean over directions, with 2.84 along a, 2.92 across it in the plane of a and b, and 2.96 normal to that of the calculated P2_1/c cell", "refractive index": "a mean over directions, with 1.69 along a, 1.71 across it in the plane of a and b, and 1.72 normal to that of the calculated P2_1/c cell"}, "vCPU_hours": 138, "longest_run": "r²SCAN0 DFPT Γ-point phonons with their ground state (56 atoms, 6 k-points): 4.0 h on 32 vCPUs (Intel Xeon)"}, {"method": "r²SCANh", "program": "dft", "structure_from": "r²SCANh", "calculation": "the dielectric response", "qualified_as": {"refractive index": "of the electrons alone, at long wavelengths", "birefringence": "of the electrons alone, at long wavelengths; in size"}, "caution": "Some of these results are doubtful; see the notes after them.", "values": {"static permittivity": 9.64, "electronic permittivity": 3.06, "refractive index": 1.75, "birefringence": 0.0365}, "details": {"static permittivity": "a mean over directions, with 9.6 along a, 9.95 across it in the plane of a and b, and 9.37 normal to that of the calculated P2_1/c cell", "electronic permittivity": "a mean over directions, with 2.99 along a, 3.07 across it in the plane of a and b, and 3.11 normal to that of the calculated P2_1/c cell", "refractive index": "a mean over directions, with 1.73 along a, 1.75 across it in the plane of a and b, and 1.76 normal to that of the calculated P2_1/c cell"}, "vCPU_hours": 129, "longest_run": "r²SCANh DFPT Γ-point phonons with their ground state (56 atoms, 6 k-points): 3.8 h on 32 vCPUs (Intel Xeon)"}]}, "notes_on_the_results": {"notes_on_several_methods": [{"methods": ["B3LYP", "HSE06", "HSE06+D3", "HSEsol", "PBE0", "r²SCANh"], "note": "The field's k-mesh was a little too coarse. So the response is corrected by two thirds of the change that r²SCAN shows from that mesh to a converged one, since HSE06's electronic permittivity changed by about that share in our tests."}]}}